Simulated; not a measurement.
{"step": "Me-amd* → CH3CNCH3* + CH3N*", "abbreviations": {"Me-amd": "N,N'-dimethylacetamidinate, C4H9N2"}, "face": "MnP-type RhSi(011)", "about": "Part of a network of reactions for the thermal atomic layer deposition of RhSi on itself. The slab was cut from the crystal at rev-vdW-DF2's lattice (a = 5.570, b = 3.107, c = 6.393 Å), and is 7.0 Å thick, with its lowest 50% of atoms held and Si outermost. In rev-vdW-DF2 it had the lowest surface energy of 38 endings of 9 low-index faces that aren't polar, each in its smallest cell, at chemical potentials midway between those of the film's equilibria with its two neighbouring solids. In rev-vdW-DF2's tests of this slab with Cl, CO and an adatom, a finer k-mesh than the energies' moved an energy of adsorption by up to 0.02 eV (1.2%), and more held layers by 0.05 eV (3.8%), where the percentages are of those energies' mean size. The film is taken to be this form of the crystal, though it may grow in another, or be amorphous.", "method": "Plane-wave PAW DFT in our DFT code. rev-vdW-DF2 made the structures and vibrations, from starts that learned potentials proposed, and r²SCAN+rVV10, optB88-vdW and RPBE are single points on those structures. optB88-vdW is close kin to rev-vdW-DF2, so their agreement shows little, and RPBE has no dispersion, so it binds large fragments too weakly. A star marks what is adsorbed. Each fragment is alone in its cell on a clean face, where a film that grows is crowded and rough. Energies are electronic, with no zero-point energy unless they say so. The slab is Rh48Si48, with its lowest 48 atoms held, in a cell of 1.58 nm² by 25 Å, with a dipole correction. Its k-mesh is 2×2 shifted for structures and 2×2 shifted for energies, which are extrapolated from a Gaussian smearing of 0.2 eV. Each energy had a search for lower electronic states. rev-vdW-DF2's also tested for a magnet, and the other methods have spin only where it found one. Wavenumbers are with the slab held still, so by the reduced mass the stretch of a bond to one of its atoms is too low, by up to about half where that atom is much the lighter. Reactants and products are each at their lowest found, and apart, from runs that aren't among those timed here. Atoms count as bonded within 1.22 times the sum of their covalent radii plus 0.1 Å, and hollows of different stacking aren't told apart.", "search": "The learned potential PET-MAD began 18 scans and 40 guesses with the bonds half made, and refined the lowest, which it also tried at 24 other places. Another learned potential climbed from 32 copies of the lowest tops. DFT tried 1 of the lowest paths, and a lower one may exist. Moves between sites and conformers are taken to be faster than the step. One calculator jumped between all these structures, which is the likely cause of any warning on its trajectory's energy.", "known_errors": ["Against 15 barriers of small molecules on Ru, Rh, Ir and NiAl, derived from measurements (three are those of functionals that match molecular beams, one of them RPBE), the mean absolute error was 0.41 eV (46% of the mean size) in rev-vdW-DF2, 0.50 (55%) in r²SCAN+rVV10, 0.35 (39%) in optB88-vdW and 0.16 (18%) in RPBE. On average rev-vdW-DF2 put the 7 from the gas 0.56 eV (77%) too low, the 5 splittings on the surface 0.29 eV (31%) too low and the 3 recombinations 0.28 eV (22%) too high. In rev-vdW-DF2, 29 differences between them of over 0.2 eV (0.87 on average) were 58% off, and 86% had the right sign. So rev-vdW-DF2 missed our pass mark (0.2 eV and 25%, with differences under 50% off and 85% right in sign). RPBE met it. Trends between faces are barely tested. No measured case had a halogen, a precursor or a large ligand, or was on Mo or a silicide.", "A random 162 steps were searched again on PET-MAD alone, about three times as hard and from another seed. In rev-vdW-DF2 its top was over 0.1 eV lower (about 14% of a typical barrier) in 24, and that much higher in 11. Only 10 of the lower ones were converged saddles that lead to the products, and those were at most 0.5 eV lower.", "As a test of the program alone, VASP made r²SCAN+rVV10 single points on the same structures for 1099 steps of smaller fragments without spin. Its barriers differed from our DFT code's by a mean 0.004 eV (0.6% of their mean size), and by at most 0.03."], "outcome": "The top is a saddle that was converged on DFT's forces, with a negative curvature along its mode. DFT relaxations from its two sides gave the structures before and after it. Those could stop at 0.05 eV/Å, so either may be a shelf and no true minimum.", "top_above_the_reactants_eV": {"rev-vdW-DF2": 1.07, "r²SCAN+rVV10": 1.1, "optB88-vdW": 1.13, "RPBE": 1.43, "range": "0.36 eV, 30% of their mean size (0.06 eV without RPBE)"}, "reaction_energy_eV": {"rev-vdW-DF2": 0.93, "r²SCAN+rVV10": 0.99, "optB88-vdW": 0.97, "RPBE": 1.15, "range": "0.22 eV, 22% of their mean size (0.06 eV without RPBE)", "signs": "agree"}, "rates": {"about": "By transition-state theory, at kT/h over the highest in free energy of the top and the two sides, with no tunnelling, diffusion or count of equivalent paths. Where two fragments meet, a constant is per site, and is to be multiplied by both coverages. The adsorbate's atoms vibrate harmonically on a rigid slab, with imaginary modes and those under 50 cm⁻¹ raised to that, which understates the entropy of what is loosely bound.", "°C": [200, 300, 400], "forward": {"rev-vdW-DF2_zero_point_change_to_the_top_eV": -0.11, "rev-vdW-DF2_prefactor_over_the_top_at_300_°C_per_s": "3.6e+12", "log10_rate_constant_per_s": {"rev-vdW-DF2": [2.3, 4.2, 5.5], "r²SCAN+rVV10": [2.0, 3.9, 5.3], "optB88-vdW": [1.6, 3.6, 5.0], "RPBE": [-1.6, 1.0, 2.7], "range": [3.9, 3.2, 2.8], "range_without_RPBE": [0.7, 0.6, 0.5]}}, "backward": {"rev-vdW-DF2_zero_point_change_to_the_top_eV": 0.0, "rev-vdW-DF2_prefactor_over_the_top_at_300_°C_per_s": "1.4e+12", "log10_rate_constant_per_s": {"rev-vdW-DF2": [10.7, 10.9, 11.1], "r²SCAN+rVV10": [10.9, 11.2, 11.3], "optB88-vdW": [10.3, 10.7, 10.9], "RPBE": [9.1, 9.6, 10.0], "range": [1.8, 1.6, 1.3], "range_without_RPBE": [0.6, 0.5, 0.4]}}}, "in_rev-vdW-DF2": {"apart": {"Me-amd*": "N to 1 Si (×2)", "CH3CNCH3*": "C to 1 Rh; N to 1 Si", "CH3N*": "N to 1 Rh and 1 Si"}, "along_the_path": {"before": {"eV_against_the_top_on_the_structures_mesh": -0.43, "parting_N5–C6_Å": 1.5, "bonded": "N to 1 Rh and 1 Si; C to 1 Rh; N to 1 Si"}, "top": {"eV_against_the_top_on_the_structures_mesh": 0.0, "parting_N5–C6_Å": 2.1, "bonded": "N to 1 Rh and 1 Si; C to 1 Rh and 1 Si; N to 1 Si"}, "after": {"eV_against_the_top_on_the_structures_mesh": -0.3, "parting_N5–C6_Å": 2.96, "bonded": "N to 1 Rh and 1 Si; C to 1 Rh; N to 1 Si"}}, "at_the_top": {"bonds_to_the_slab_Å": {"N5–Si(s)": [1.71], "N5–Rh(s)": [2.25], "C6–Rh(s)": [2.13], "C6–Si(s)": [2.4], "N11–Si(s)": [1.77]}, "own_bonds_Å": {"C1–N5": 1.45, "C6–C7": 1.5, "C6–N11": 1.35, "N11–C12": 1.46}, "bader_charge_e": -1.5, "bader_charges_e": {"C1": 0.35, "N5": -1.35, "C6": 0.43, "C7": 0.03, "N11": -1.45, "C12": 0.34}, "work_function_eV": {"clean": 4.84, "with_it": 4.18}, "d_band_centre_of_the_bonded_atoms_when_clean_eV": -2.06, "largest_move_of_a_slab_atom_Å": 0.19, "wavenumbers_cm-1": "225i 79 111 125 144 146 188 201 212 254 269 292 349 385 423 574 668 888 963 1040 1066 1069 1084 1088 1140 1182 1328 1344 1376 1400 1413 1414 1422 1430 1436 1450 2874 2909 2927 2930 2960 2968 2986 3010 3022", "structure_Å": "C1 0.00 0.00 2.40; H2 -0.06 0.71 3.25; H3 1.06 -0.11 2.12; H4 -0.36 -0.98 2.75; N5 -0.80 0.47 1.30; C6 -2.85 0.90 1.39; C7 -2.93 2.01 2.40; H8 -2.34 2.88 2.08; H9 -3.98 2.33 2.48; H10 -2.58 1.69 3.39; N11 -3.38 -0.30 1.70; C12 -3.67 -0.79 3.04; H13 -4.46 -0.18 3.51; H14 -2.78 -0.78 3.68; H15 -4.04 -1.82 2.96; Rh(s) -0.90 -0.76 -0.58; Si(s) -0.58 1.64 0.06; Rh(s) -2.87 1.23 -0.71; Si(s) -3.20 -1.11 0.13"}}, "run_times": ["a search for a fragment's poses with the learned potential PET-MAD (111 atoms): 868 s on 16 vCPUs (AMD EPYC).", "a search for a step's saddles with the learned potential PET-MAD (111 atoms): 1,077 s on 16 vCPUs (AMD EPYC).", "rev-vdW-DF2 search for a saddle and its ends in our DFT code, with the learned potential PET-MAD choosing the steps (111 atoms): 677 s on 16 vCPUs (Intel Xeon).", "rev-vdW-DF2 relaxation of a slab in our DFT code (96 atoms): 34 s on 16 vCPUs (AMD EPYC).", "rev-vdW-DF2 single point on a slab in our DFT code, with a search for lower electronic states, 3 runs (96 to 111 atoms): 30 to 277 s each on 16 vCPUs (AMD EPYC).", "r²SCAN+rVV10 single point on a slab in our DFT code, with a search for lower electronic states, 2 runs (96 to 111 atoms): 138 to 171 s each on 16 vCPUs (AMD EPYC).", "optB88-vdW single point on a slab in our DFT code, with a search for lower electronic states, 2 runs (96 to 111 atoms): 26 to 53 s each on 16 vCPUs (AMD EPYC).", "RPBE single point on a slab in our DFT code, with a search for lower electronic states, 2 runs (96 to 111 atoms): 19 to 49 s each on 16 vCPUs (AMD EPYC).", "searches for saddles and their ends with a learned potential, and not DFT (111 atoms): 31 s on one shared H100.", "rev-vdW-DF2 force constants of an adsorbate by finite differences in our DFT code, 3 runs (111 atoms): 629 to 2,899 s each on 16 vCPUs (AMD EPYC, Intel Xeon)."]}